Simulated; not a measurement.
{"formula": "Ba3In2PaO9", "space_group": "P-3m1", "property": "plasma frequency and Fermi velocity", "method": {"name": "r²SCAN", "program": "The DFT code and BoltzTraP2 26.3.1", "known_error": "In our tests on 28 metals, its plasma frequencies missed the measured ones by 13% in the median and were mostly too high, most of all in the magnets Fe and FeSn, at 1.7 and 2.6 times the measured."}, "notes": ["BoltzTraP2 interpolated the bands from 724 irreducible k-points. The sums over the Fermi surface are at 300 K, without spin–orbit coupling. The plasma frequency is Drude's, unscreened. All electrons are taken to have one mean free path λ, which isn't calculated. Correlations that make electrons heavier are left out.", "In reality an actinide's 5f bands are much changed by spin–orbit coupling and by correlation, which are left out, so these figures are only a rough guide wherever those bands reach the Fermi level.", "These are the figures of the magnetic order that is given, and can change much with that order.", "The remaining notes are on the crystal's structure and ground state.", "Few compounds of Pa have been made, so a missing competing phase is likelier than usual.", "Without a U, r²SCAN can turn an insulating oxide or halide with moments into a metal.", "r²SCAN can give a metal moments that are too large, or that the real one lacks, and can choose the wrong order."], "caution": "The crystal's structure or ground state is in some doubt; see the notes after the results.", "values": {"plasma_frequency_eV": 1.13, "rms_fermi_velocity_1e5_m_per_s": 1.66, "resistivity_times_mean_free_path_1e-16_ohm_m2": 72.6, "lowest_plasma_frequency_eV": 0.98, "highest_plasma_frequency_eV": 1.2, "resistivity_times_mean_free_path_along_best_axis_1e-16_ohm_m2": 65.7, "resistivity_times_mean_free_path_along_worst_axis_1e-16_ohm_m2": 92.1, "spin_polarisation_of_current_percent": -95}, "structure": {"cell": {"a": 6.032, "c": 7.481}, "sites": [["Ba", "1a", 0, 0, 0], ["Ba", "2d", "1/3", "2/3", 0.3069], ["In", "2d", "1/3", "2/3", 0.8351], ["Pa", "1b", 0, 0, 0.5], ["O", "3e", 0.5, 0, 0], ["O", "6i", 0.166, 0.834, 0.6685]], "relaxed_in": "r²SCAN", "starting_structure": "a calculated one from the Alexandria database"}, "ground_state": {"method": "r²SCAN", "program": "dft", "energy_above_hull_meV_per_atom": 44, "magnetic_order": "ferromagnetic", "kind_of_order_is_decided_in_this_method": false}, "notes_on_the_results": {"notes": ["The plasma frequency is 1.20 eV in the ab plane and 0.98 along c, with a root mean square of 1.13.", "The resistivity times λ is 65.7 × 10⁻¹⁶ Ω m² in the ab plane and 92.1 along c, with a harmonic mean of 72.6.", "The mean plasma frequency is 0.17 eV for the majority spin and 1.12 eV for the minority spin, which add in squares. In these sums the two spins have 0.01 and 0.27 states per eV and atom, with root-mean-square velocities of 1.08 and 1.68 × 10⁵ m/s. With one relaxation time, the current's spin polarisation is 95%, in favour of the minority spin.", "The remaining notes are on the crystal's structure and ground state.", "The magnetic order is undecided, since the lowest states are too close to rank with confidence.", "The ground state's Fermi level lies about 0.3 eV below a gap of about 3.3 eV, with 1 hole between them for every 15 atoms.", "Spin–orbit coupling takes the ground state's density of states at the Fermi level from 0.33 to 0.50 per eV per atom.", "Spin–orbit coupling takes the ground state's largest spin moment from 0.18 to 0.08 μB."]}, "run_times": {"this_property": ["r²SCAN single point with band energies, 7 runs (15 atoms, 486 k-points, spin-polarised): from 41 s (bands at 55 k-points) to 67 s (bands at 238 k-points) on 16 vCPUs, summing to 6.0 min.", "BoltzTraP2, band interpolation and Boltzmann transport, 4 runs (15 atoms, 10 bands): from 5 s (55 irreducible k-points) to 9 s (724 irreducible k-points) on 4 vCPUs (AMD EPYC), summing to 24 s.", "Together these used 97 vCPU-minutes."]}}